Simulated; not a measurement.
{"formula": "Ca0.369Sr0.631O", "space_group": "Fm-3m", "property": "random alloy", "of": {"alloy": "Ca1-xSrxO", "x": 0.631}, "method": {"name": "r²SCAN on a special quasirandom cell of 130 atoms, at 0 K and without the entropy of mixing; the gap is HSE06's without spin–orbit coupling, self-consistent on one k-point, plus what a dense mesh adds in the end members, and with degenerate band edges averaged", "program": "The DFT code, and icet 4.0 for the arrangement", "known_error": "In our tests on four oxides of alkali or alkaline-earth metals to which it gave over 4 eV, HSE06 was 1.0 to 1.7 eV narrower than the measured band gap; in 15 alloys, mostly of tetrahedral semiconductors, its bowing was 0.2 eV off on average."}, "notes": ["The gap with spin–orbit coupling is HSE06's, less the 0.02 eV that the coupling takes from the end members' gaps in r²SCAN, in proportion.", "The distances are means over each shared site's 6 nearest atoms.", "The formation energy is relative to fcc Ca, fcc Sr (ferromagnetic in r²SCAN, unlike the real metal; the moments lower that metal by about 8 meV per Sr atom) and O₂ molecules.", "In hindsight, the tests on four oxides probably overstate HSE06's error by about a fifth, since for Li₂O and CaO they set its indirect gap against a measured one that is probably direct. With its direct gaps for those two, HSE06 is about 0.8 to 1.35 eV too narrow."], "values": {"band_gap_eV": 4.93, "band_gap_with_spin_orbit_eV": 4.91, "gap_type": "indirect", "valence_top_at": "Γ", "conduction_bottom_at": "X", "least_direct_gap_eV": 5.09, "bowing_at_this_x_eV": 0.23, "end_members_gaps_in_this_structure_eV": {"CaO": 5.31, "SrO": 4.79}, "mixing_energy_meV_per_atom": 29.1, "interaction_parameter_eV_per_shared_site": 0.25, "formation_energy_eV_per_atom": -3.036, "density_g_per_cm3": 4.49, "volume_Å3_per_atom": 15.93, "volume_above_vegards_law_percent": 0.4, "mean_nearest_neighbour_distances_Å": {"Ca–O": 2.47, "Sr–O": 2.55}}, "structure": {"cell": {"a": 5.032}, "sites": [[{"Ca": 0.369, "Sr": 0.631}, "4a", 0, 0, 0], ["O", "4b", 0.5, 0.5, 0.5]], "relaxed_in": "r²SCAN", "starting_structure": "one between the relaxed CaO and SrO, both begun in the structure of CaO, which is a measured one from the Crystallography Open Database"}, "ground_state": {"method": "r²SCAN", "program": "dft", "energy_above_hull_meV_per_atom": 29}, "notes_on_the_results": {"notes": ["The structure is the supercell's average, in CaO's symmetry, and the atoms lie up to 0.15 Å from its sites. A learned potential took the relaxation's first steps, and DFT finished it."]}, "run_times": {"this_property": ["r²SCAN single point, 3 runs (2 atoms): from 3 s (7×7×7 k-mesh, spin-polarised) to 5 s (520 k-points) on 4 vCPUs, summing to 12 s.", "r²SCAN relaxation (2 atoms, 7×7×7 k-mesh, 4 steps): 5 s on 4 vCPUs (Intel Xeon).", "r²SCAN single point with band energies, 3 runs (2 atoms): from 2 s (7×7×7 k-mesh, bands at 73 k-points) to 4 s (65 k-points, bands at 2 k-points) on 4 vCPUs, summing to 10 s.", "The learned potential PET-MAD, first guess at the structure, which DFT may not use (2 atoms): 10 s on 4 vCPUs (AMD EPYC).", "r²SCAN single point, 3 runs (2 atoms): from 4 s (7×7×7 k-mesh, spin-polarised) to 5 s (520 k-points) on 4 vCPUs (AMD EPYC), summing to 13 s.", "r²SCAN relaxation (2 atoms, 7×7×7 k-mesh, 5 steps): 5 s on 4 vCPUs (AMD EPYC).", "r²SCAN relaxation (130 atoms, 2×2×2 k-mesh, 5 steps): 91 s on 16 vCPUs (AMD EPYC).", "r²SCAN single point with band energies, 4 runs (2 atoms): from 3 s (7×7×7 k-mesh, bands at 12 k-points) to 5 s (7×7×7 k-mesh, bands at 68 k-points) on 4 vCPUs (AMD EPYC), summing to 15 s.", "r²SCAN single point with band energies (130 atoms, 1 k-point, bands at 4 k-points): 37 s on 16 vCPUs (AMD EPYC).", "The learned potential PET-MAD, relaxations of the shaken end members, with the choice of their supercell (130 atoms): 39 s on 4 vCPUs (AMD EPYC).", "HSE06 single point with band energies, 2 runs (2 atoms, bands at 2 k-points): 5 s (6×6×6 k-mesh) and 6 s (65 k-points) on 16 vCPUs (AMD EPYC).", "HSE06 single point with band energies, 2 runs (2 atoms, bands at 2 k-points): 5 s (5×5×5 k-mesh) and 5 s (65 k-points) on 16 vCPUs (AMD EPYC).", "icet and the learned potential PET-MAD, search for a special quasirandom structure, and its relaxation to start DFT from (130 atoms): 31 s on 4 vCPUs (Intel Xeon).", "r²SCAN+SOC single point with band energies (2 atoms, 65 k-points, bands at 2 k-points): 4 s on 4 vCPUs (AMD EPYC).", "r²SCAN+SOC single point with band energies (2 atoms, 65 k-points, bands at 2 k-points): 5 s on 4 vCPUs (AMD EPYC).", "HSE06 single point with unfolded bands (130 atoms, 1 k-point, bands at 2 k-points): 22 min on 32 vCPUs (AMD EPYC).", "Together these used 12 vCPU-hours.", "Its runs, timed or not, include those on its pure end members."]}}